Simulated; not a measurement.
{"formula": "CoRuAlSi", "space_group": "Pmmm", "property": "electric field gradients and quadrupole couplings", "method": {"name": "r²SCAN", "program": "dft", "known_error": "In our tests on 74 crystals, none a known magnet or with a U, 83 quadrupole couplings lay typically 10% from the measured ones, but small ones can be far off, and in four salts with nearly degenerate d orbitals Fe's Mössbauer splittings were mostly 1.6 to 3 times too large."}, "notes": ["The gradients are for atoms at rest. Vzz is the tensor's principal value of largest size. A coupling is the size of eQVzz/h, for the isotope's tabulated quadrupole moment Q (Stone, IAEA, INDC(NDS)-0833, 2021).", "The gradients are those of the magnetic state, whose order, uneven filling of the orbitals or slight distortion can give a site a gradient or an asymmetry that the structure's symmetry forbids. Where it makes a site's atoms differ, the largest is given. An NQR line leaves out the hyperfine field of that order, which would split it.", "The remaining notes are on the crystal's structure and ground state.", "r²SCAN puts the magnetic metals Cr, Fe and Co too low in energy beside many of their compounds, so one that has been made can seem unstable, most of all where that element is among its competing phases.", "r²SCAN can give a metal moments that are too large, or that the real one lacks, and can choose the wrong order."], "caution": "Some of these results are doubtful; see the notes after them.", "values": {"sites": {"Co": {"Vzz_1e21_V_per_m2": -1.86, "asymmetry": 0.28, "isotope": "59Co", "quadrupole_coupling_size_MHz": 18.8, "highest_NQR_line_MHz": 4.01}, "Ru": {"Vzz_1e21_V_per_m2": 1.53, "asymmetry": 0.0, "isotope": "101Ru", "quadrupole_coupling_size_MHz": 17.0, "highest_NQR_line_MHz": 5.09}, "Al": {"Vzz_1e21_V_per_m2": 1.26, "asymmetry": 0.67, "Vzz_axis": "along b", "isotope": "27Al", "quadrupole_coupling_size_MHz": 4.46, "highest_NQR_line_MHz": 1.25}, "Si": {"Vzz_1e21_V_per_m2": -1.99, "asymmetry": 0.06}}}, "structure": {"cell": {"a": 2.912, "b": 4.014, "c": 4.034}, "sites": [["Co", "1a", 0, 0, 0], ["Ru", "1g", 0, 0.5, 0.5], ["Al", "1f", 0.5, 0.5, 0], ["Si", "1d", 0.5, 0, 0.5]], "relaxed_in": "r²SCAN", "starting_structure": "a calculated one from the Alexandria database"}, "ground_state": {"method": "r²SCAN", "program": "dft", "energy_above_hull_meV_per_atom": 35, "magnetic_order": "antiferromagnetic", "kind_of_order_is_decided_in_this_method": false}, "notes_on_the_results": {"notes": ["By Löwdin's projections, Al's p orbital along the axis of Vzz holds 0.76 electrons, and the two across it 0.76 each on average. These counts move charge from anions to cations, so they compare only between sites with like neighbours, and to about 0.03 electron. In our tests an imbalance of under 0.2 electron followed the gradient poorly.", "At Co, Ru and Si, a coarser mesh of k-points may change the gradient by up to a quarter, or by 0.04 × 10²¹ V/m² where it is small.", "The remaining notes are on the crystal's structure and ground state.", "The magnetic order is undecided, since the lowest states are too close to rank with confidence."]}, "run_times": {"this_property": ["r²SCAN single point with electric field gradients, 2 runs (8 atoms, spin-polarised): 22 s (1,980 k-points) and 46 s (3,920 k-points) on 16 vCPUs (AMD EPYC).", "r²SCAN single point (8 atoms, 2,160 k-points, spin-polarised): 37 s on 16 vCPUs (AMD EPYC).", "Together these used 28 vCPU-minutes."]}}